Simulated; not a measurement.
{"formula": "LaRu2SiAs", "space_group": "I4mm", "property": "plasma frequency and Fermi velocity", "method": {"name": "r²SCAN", "program": "The DFT code and BoltzTraP2 26.3.1", "known_error": "In our tests on 28 metals, its plasma frequencies missed the measured ones by 13% in the median and were mostly too high, most of all in the magnets Fe and FeSn, at 1.7 and 2.6 times the measured."}, "notes": ["BoltzTraP2 interpolated the bands from 210 irreducible k-points. The sums over the Fermi surface are at 300 K, without spin–orbit coupling. The plasma frequency is Drude's, unscreened. All electrons are taken to have one mean free path λ, which isn't calculated. Correlations that make electrons heavier are left out."], "values": {"plasma_frequency_eV": 3.98, "rms_fermi_velocity_1e5_m_per_s": 4.86, "resistivity_times_mean_free_path_1e-16_ohm_m2": 16.6, "lowest_plasma_frequency_eV": 3.2, "highest_plasma_frequency_eV": 5.19, "resistivity_times_mean_free_path_along_best_axis_1e-16_ohm_m2": 10.2, "resistivity_times_mean_free_path_along_worst_axis_1e-16_ohm_m2": 24.1}, "structure": {"cell": {"a": 4.22, "c": 10.22}, "sites": [["La", "2a", 0, 0, 0], ["Ru", "4b", 0, 0.5, 0.248], ["Si", "2a", 0, 0, 0.6429], ["As", "2a", 0, 0, 0.3691]], "relaxed_in": "r²SCAN", "starting_structure": "a calculated one from the Open Quantum Materials Database"}, "ground_state": {"method": "r²SCAN", "program": "dft", "energy_above_hull_meV_per_atom": 58, "magnetic_order": "none"}, "notes_on_the_results": {"notes": ["The plasma frequency is 3.20 eV in the ab plane and 5.19 along c, with a root mean square of 3.98. On their own k-mesh, these sums have 0.47 states per eV and atom at the Fermi level.", "The resistivity times λ is 24.1 × 10⁻¹⁶ Ω m² in the ab plane and 10.2 along c, with a harmonic mean of 16.6."]}, "run_times": {"this_property": ["r²SCAN single point with band energies, 3 runs (5 atoms, 512 k-points): from 13 s (bands at 89 k-points) to 28 s (bands at 320 k-points) on 4 vCPUs (AMD EPYC), summing to 61 s.", "BoltzTraP2, band interpolation and Boltzmann transport, 2 runs (5 atoms, 4 bands): 4 s (89 irreducible k-points) and 4 s (210 irreducible k-points) on 4 vCPUs (Intel Xeon).", "Together these used 4.6 vCPU-minutes."]}}